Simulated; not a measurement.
{"formula": "C10H21NO3", "space_group": "P2_1", "property": "orbital make-up of the electronic states", "method": {"name": "r²SCAN+rVV10, with Löwdin's projections of the states", "program": "our DFT code", "known_error": "In our tests on 61 crystals, our DFT code and VASP agreed within 0.05 eV on a centre and 1 point on a share nine times in ten, but another choice of orbitals often changes a share by 10 to 60% of itself, and typically moves a centre by 0.1 eV, or by 0.3 for an early metal's d and 0.7 for a metal's p."}, "notes": ["Our DFT code projects the states on free atoms' orbitals, made orthogonal by Löwdin's method, and our own script averages over energy, so counts and shares are approximate.", "A shell's centre is the mean energy of the middle 80% of its filled states, over all its element's atoms, and its marks are the means around their 10% and 90% points. Its count includes its share of the bonds, so a formally empty shell has one too.", "What a shell has below the lowest energy that is counted, as in the 2s bands of N, O and F, is left out, so its count can be short.", "Energies are from the valence-band top, and states are counted down to −12 eV. A shell may have gaps between its marks, so its centre is a mean and needn't be a level. Weight in a distant band can pull a mark far out, and the centre too.", "The shares of the highest filled and the lowest empty state are means over any states that are degenerate with them. Those within 0.3 eV can differ, since a flatter band nearby can outweigh that state.", "The remaining notes are on the crystal's structure and ground state.", "In a crystal of molecules, the gap in r²SCAN+rVV10 was typically 35 to 45% narrower than by G₀W₀ in our tests."], "caution": "Some of these results are doubtful; see the notes after them.", "structure": {"cell": {"a": 8.648, "b": 7.829, "c": 8.504, "beta": 115.33}, "sites": [["C", "2a", 0.0005, 0, 0.1781], ["C", "2a", 0.0584, 0.5886, 0.6941], ["C", "2a", 0.0841, 0.0501, 0.4891], ["C", "2a", 0.1138, 0.3433, 0.8907], ["C", "2a", 0.1973, 0.9171, 0.4604], ["C", "2a", 0.2356, 0.5101, 0.7349], ["C", "2a", 0.2566, 0.9004, 0.0358], ["C", "2a", 0.2589, 0.8303, 0.203], ["C", "2a", 0.2851, 0.4102, 0.9048], ["C", "2a", 0.4369, 0.7723, 0.3283], ["H", "2a", 0.0066, 0.5816, 0.9283], ["H", "2a", 0.0318, 1.0032, 0.5773], ["H", "2a", 0.0678, 0.726, 0.7154], ["H", "2a", 0.0705, 0.2384, 0.7966], ["H", "2a", 0.1207, 0.2978, 0.0145], ["H", "2a", 0.1286, 0.9386, 0.9432], ["H", "2a", 0.1587, 0.1651, 0.5449], ["H", "2a", 0.148, 0.7873, 0.4501], ["H", "2a", 0.173, 0.721, 0.1773], ["H", "2a", 0.1905, 0.3214, 0.295], ["H", "2a", 0.2243, 0.4232, 0.6299], ["H", "2a", 0.259, 0.5049, 0.3567], ["H", "2a", 0.3008, 0.8008, -0.0251], ["H", "2a", 0.3308, 0.9177, 0.5545], ["H", "2a", 0.3301, 0.6063, 0.7422], ["H", "2a", 0.3423, 0.0098, 0.0635], ["H", "2a", 0.3421, 0.4946, 1.0181], ["H", "2a", 0.3769, 0.3078, 0.9226], ["H", "2a", 0.4537, 0.1359, 0.4531], ["H", "2a", 0.4946, 0.7109, 0.2498], ["H", "2a", 0.5162, 0.8834, 0.3917], ["O", "2a", 0.1538, 0.4406, 0.2926], ["O", "2a", 0.2757, 0.1179, 0.3008], ["O", "2a", 0.4274, 0.6567, 0.4512], ["N", "2a", 0.1895, 0.9655, 0.2852]], "relaxed_in": "r²SCAN+rVV10", "starting_structure": "a measured one from the Crystallography Open Database"}, "values": {"filled_shells": {"C 2p": {"electrons_per_atom": 2.9, "centre_eV": -4.33, "lower_mark_eV": -8.2, "upper_mark_eV": -2.0}, "H 1s": {"electrons_per_atom": 0.7, "centre_eV": -4.88, "lower_mark_eV": -9.4, "upper_mark_eV": -2.0}, "O 2p": {"electrons_per_atom": 4.8, "centre_eV": -2.52, "lower_mark_eV": -7.1, "upper_mark_eV": -0.1}, "N 2p": {"electrons_per_atom": 2.5, "centre_eV": -6.29, "lower_mark_eV": -9.8, "upper_mark_eV": -2.9}}, "shares_within_0.3_eV_of_the_valence_band_top_percent": {"O 2p": 84, "C 2p": 9, "H 1s": 2, "N 2p": 1, "the rest": 2}, "shares_within_0.3_eV_of_the_conduction_band_bottom_percent": {"H 1s": 41, "C 2p": 14, "N 2p": 1, "O 2p": 1, "the rest": 43}, "shares_of_the_highest_filled_state_percent": {"O 2p": 81, "C 2p": 12, "H 1s": 3, "N 2p": 2, "the rest": 2}, "shares_of_the_lowest_empty_state_percent": {"H 1s": 43, "C 2p": 13, "N 2p": 1, "O 2p": 1, "the rest": 43}}, "ground_state": {"method": "r²SCAN+rVV10", "program": "our DFT code", "energy_above_hull_meV_per_atom": 155, "magnetic_order": "none"}, "notes_on_the_results": {"notes": ["The rest of the states lies in shells that aren't named, such as most elements' outer s, or in no orbital, as between the atoms. At the conduction-band bottom it is so large that the named shells are a poor description.", "The remaining notes are on the crystal's structure and ground state.", "Its volume ends 8% smaller than in the measured structure from which it began. The calculation leaves out thermal and zero-point expansion."]}, "run_times": {"this_property": ["Our DFT code, r²SCAN+rVV10 single point with density of states (70 atoms, 4×4×4 k-mesh, 392-point k-mesh for the density of states): 3.2 min on 16 vCPUs (AMD EPYC)."]}}